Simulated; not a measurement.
{"formula": "Tl2Mn2O7", "space_group": "Fd-3m", "property": "magnetic ordering temperature, exchange couplings and magnons", "method": {"name": "r²SCAN+U (U = 1.7 eV on Mn) fit to collinear orders' energies, with a classical Monte Carlo", "program": "The DFT code and UppASD 6.0.2", "known_error": "On oxides and fluorides with a U it was mostly too low, and came within a quarter of the measured ordering temperature for 7 of 9 in our first test but only 1 of 11 in a second, where it gave 0.1 to 2 times the measured one, and it was far too high for a ferromagnetic iodide."}, "notes": ["The couplings are from the energies of collinear orders, with the relaxed crystal held. 10 runs were made, in cells of up to 44 atoms. The k-meshes have 32 to 64 points.", "The magnons are from linear spin-wave theory without anisotropy.", "The Curie–Weiss temperature is much rougher than an ordering temperature, and can have the wrong sign where couplings compete.", "A coupling's neighbours are the number of such pairs that an atom of its first site has, on average.", "With the same couplings, quantum spins S would have mean-field and Curie–Weiss temperatures (S + 1)/S times as large as these classical ones.", "With a U the couplings and magnons may still be too strong. Classical spins order too low, which can hide that in the temperature.", "The values leave out spin–orbit coupling.", "The remaining notes are on the crystal's structure and ground state.", "In our tests on oxides, the gap in r²SCAN with a U missed measured ones by 0.5 eV on average, and was about as often too wide as too narrow.", "r²SCAN+U can choose the wrong magnetic order, or give one to a crystal that really has none."], "caution": "Some of these results are doubtful; see the notes after them.", "values": {"curie_temperature_K": 139, "mean_field_temperature_K": 211, "curie_weiss_temperature_K": 211, "model_keeps_the_order": true, "magnon_bandwidth_meV": 49, "spin_wave_stiffness_meV_Å2": 75, "exchange_stiffness_pJ_per_m": 1.5, "mean_spins_with_what_they_induce_μB": {"Mn": 3.0}, "chief_couplings": [{"pair": "Mn–Mn", "distance_Å": 3.51, "neighbours": 6, "J_meV": 9.1}]}, "measured": ["The measured magnetic order is ferromagnetic, by neutron diffraction, at low temperature (quoted by Gardner et al., arXiv:0906.3661, 2009).", "The measured Curie temperature is 123.2 K (quoted by Gardner et al., arXiv:0906.3661, 2009).", "The measured Weiss temperature is 175 K (quoted by Gardner et al., arXiv:0906.3661, 2009).", "A real order can be non-collinear, or repeat over a longer distance than any of the few arrangements that are calculated.", "A measured Weiss temperature is the intercept of a fit, and depends on the range that is fitted and on the crystal field as well as on the exchange.", "Measured: Curie temperature 120 K (pyrochlore, approximate value).", "Measured: Curie temperature 120 K."], "structure": {"origin_choice": 2, "cell": {"a": 9.92}, "sites": [["Tl", "16c", 0, 0, 0], ["Mn", "16d", 0.5, 0.5, 0.5], ["O", "8a", 0.125, 0.125, 0.125], ["O", "48f", 0.4247, 0.125, 0.125]], "relaxed_in": "r²SCAN+U (U = 1.7 eV on Mn)", "starting_structure": "a calculated one from the Materials Project"}, "ground_state": {"method": "r²SCAN+U", "program": "dft", "energy_above_hull_meV_per_atom": 0, "magnetic_order": "ferromagnetic"}, "notes_on_the_results": {"notes": ["They are fitted to E = −Σ J e·e over pairs of unit vectors, so a positive J favours parallel spins. There are 4 couplings, out to 7.0 Å, which take in those of longer bonds. Of the couplings, 3 are too small to tell from none, and taken as none. The fit misses the energies by 0.81 meV per spin, where those energies span 37 meV per spin. So large a misfit could hide weak couplings that matter, so the results are rough.", "All of one atom's couplings add up to: Mn +54.6 meV.", "In the model this order is stable against every small turn, so no spiral, canting or other order lies lower.", "The remaining notes are on the crystal's structure and ground state.", "The gap depends on the magnetic order: on the k-points of the final runs in r²SCAN+U, an order with opposed spins at +12.3 meV per Mn has a gap about 0.7 eV wider than the given order's."]}, "run_times": {"this_property": ["r²SCAN+U single point, 3 runs (22 atoms, 4×4×4 k-mesh, spin-polarised): 18 to 31 s each on 4 vCPUs (AMD EPYC), summing to 71 s.", "r²SCAN+U single point, 7 runs (44 atoms, spin-polarised): from 16 s (36 k-points) to 35 s (32 k-points) on 16 vCPUs (AMD EPYC), summing to 2.8 min.", "UppASD, classical Heisenberg Monte Carlo temperature scan with the model's ground state and spin waves (4 spins and 12 couplings per cell, supercells of some thousands of spins): 12 s on 16 vCPUs (Intel Xeon).", "Together these used 53 vCPU-minutes."]}}